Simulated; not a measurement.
{"formula": "Sr2MgAg4Zn3", "space_group": "P-4m2", "property": "Bader charges", "method": {"name": "r²SCAN, with Bader's analysis of the density", "program": "our DFT code", "known_error": "In our tests on over 100 crystals, our DFT code's and VASP's mean charges of an element differed by 0.01 e in the median, and by about 0.3 e at most, in perchlorates, where our DFT code's match a calculation with all the electrons."}, "notes": ["Sites are numbered by element in the order of the structure's list, and are given only where an element's atoms differ by 0.05 e or more.", "A Bader charge is not an oxidation state: in a salt it's usually smaller, and in an alloy it also counts how the atoms share the space.", "Our own script averages the atoms' charges, and gives any maximum of the density on a bond between two like atoms of a non-metal or metalloid to those atoms.", "Electrons between the atoms, as in an electride, count as an atom's unless the density has a maximum there."], "values": {"mean_charges_e": {"Sr": 1.4, "Mg": 1.38, "Ag": -0.92, "Zn": -0.17}, "charges_of_unlike_sites_e": {"Ag1": -0.52, "Ag2": -0.51, "Ag3": -1.31, "Zn1": -0.28, "Zn2": -0.12}, "mean_basin_volumes_Å3": {"Sr": 20.3, "Mg": 8.7, "Ag": 28.2, "Zn": 20.5}}, "structure": {"cell": {"a": 4.435, "c": 11.358}, "sites": [["Sr", "2g", 0, 0.5, 0.2606], ["Mg", "1a", 0, 0, 0], ["Ag", "1c", 0.5, 0.5, 0.5], ["Ag", "1d", 0, 0, 0.5], ["Ag", "2g", 0, 0.5, 0.8573], ["Zn", "1b", 0.5, 0.5, 0], ["Zn", "2g", 0, 0.5, 0.6261]], "relaxed_in": "r²SCAN", "starting_structure": "a calculated one from the Alexandria database"}, "ground_state": {"method": "r²SCAN", "program": "our DFT code", "energy_above_hull_meV_per_atom": 51, "magnetic_order": "none"}, "run_times": {"this_property": ["Our DFT code, r²SCAN single point with Bader charges (10 atoms, 384 k-points): 45 s on 4 vCPUs (AMD EPYC)."]}}